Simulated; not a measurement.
{"conductor": "CuAl2 (θ phase)", "space_group": "I4/mcm (140)", "shape": "a free-standing wire along [001]", "atoms_in_the_bare_cut's_repeat": "Al12Cu6", "nominal_diameter_nm_at_r²SCAN's_lattice": 0.83, "series": ["The wires of CuAl2 (θ phase) along [001]", "Conductors' bare wires of about 0.8 nm in diameter"], "about": "The ballistic conductance counts the channels that are open along the current, with the atoms at rest. It's the most that this perfect periodic structure could pass, with ideal contacts, and isn't a resistivity: a real line conducts far less once it's longer than a mean free path, and roughness can scatter its surface's states most.", "method": "Plane-wave PAW DFT in VASP, in r²SCAN, PBEsol and RPBE, at 450 eV, with the datasets Al and Cu, about 11 Å of vacuum and no dipole correction. The structure is r²SCAN's, and in PBEsol and RPBE it's scaled evenly to that method's own bulk volume, without being relaxed again. The self-consistent run, which gives the work function, has a Gaussian smearing of 0.06 eV, and k-points that span 60 Å or more. In its fixed potential we took the bands and their slopes at 44 k-points in r²SCAN, on a mesh that is 4 times as fine near the Fermi level. Our own script then continued each level linearly across its cell of that mesh, found the chemical potential at 300 K, and averaged the number of open channels over the electrons' energies. The bulk's values are calculated likewise, along the same direction. The nominal diameter and cross-section are those of a cylinder that holds the conductor's atoms at the bulk's mean volume for an atom. The excess energy is at 0 K, over as much of the bulk crystal as its atoms make. 1 fΩ m² is 10⁻¹⁵ Ω m², and one quantum is 77.5 µS.", "structure_found_by": "Of the round cuts of about this diameter through the crystal, we took the one that breaks the fewest bonds for its girth and keeps near the formula, by a count of bonds and not by DFT. It keeps r²SCAN's bulk lattice along its axis, in the shortest repeat. PBEsol relaxed all its atoms, both as cut and from a shaken start with no symmetry. The shaken one ended no lower, to within 7 meV, so r²SCAN then relaxed the other. Longer repeats and other packings weren't searched, so it needn't be the lowest form, and a real wire might reconstruct or break up. r²SCAN's relaxation has 0.1 eV of smearing, and k-points that span 40 Å or more. With those it also tried a start with parallel moments and one with mixed signs. No moment of 0.1 μB stayed that lowers the cell by 3 meV, so the final runs start with no spin. r²SCAN was also searched again with its final run's settings, from parallel and mixed moments, and the lowest settled state is taken if it's over 3 meV lower, in that method alone and with no further relaxation.", "tests": "Our sums gave free electrons' exact conductance within 1% in one, two and three dimensions, but they can miscount at a node or a small gap, usually upwards, unless the mesh there is very fine. Several metals' bulk conductances are within about 1% of those that a second code, our DFT code, gave by another method, and CoSi's and CuAl2's within 3%. A finer mesh moved most tested bulks' by at most about 1%. In six wires, of Cu, Ru, Mo, NiAl, CoSi and NbAs, a cutoff of 600 eV, 5 Å more vacuum or denser k-points in the self-consistent run moved r²SCAN's conductance by at most 1.3%, its excess energy by 0.2% and its work function by 0.09 eV (2%). Two other settings matter more. ", "lab_check": "The conductance hasn't been checked against measurements. The work functions missed our check, on 24 clean faces of ten elements, in films of 1.5 nm or more, against Derry, Kern and Worth's recommended values (as arXiv:1902.07811 quotes them). On average r²SCAN's were 0.28 eV (5.9%) off, PBEsol's 0.20 eV (4.2%) and RPBE's 0.41 eV (8.7%), mostly too low, where our mark was 5%. Their changes between faces were 38 to 43% off, against a mark of 35%, though about 89% had the right sign.", "results": {"r²SCAN": {"ballistic_conductance_along": {"[001]": {"in_quanta_of_2e2_over_h": 3.4, "per_area_of_the_cross_section_per_fOhm_m2": 0.489, "the_bulk's_per_fOhm_m2": 1.11, "over_the_bulk's": 0.438, "quanta_with_the_chemical_potential_shifted_by_eV": {"-0.2": 3.68, "-0.1": 4.16, "+0.1": 2.06, "+0.2": 2.03}, "conductivity_over_the_bulk's_if_all_states_had_one_lifetime": 0.239}}, "density_of_states_at_the_chemical_potential_per_eV_and_atom_of_the_conductor": 0.325, "the_bulk's_density_of_states": 0.309, "work_function_eV": 4.62, "excess_energy_eV_per_atom": 0.639, "excess_energy_per_nominal_surface_J_m2": 1.48}, "PBEsol": {"lengths_scaled_by": 1.0025, "ballistic_conductance_along": {"[001]": {"in_quanta_of_2e2_over_h": 3.49, "per_area_of_the_cross_section_per_fOhm_m2": 0.499, "the_bulk's_per_fOhm_m2": 1.14, "over_the_bulk's": 0.436, "quanta_with_the_chemical_potential_shifted_by_eV": {"-0.2": 3.94, "-0.1": 4.31, "+0.1": 2.11, "+0.2": 2.1}, "conductivity_over_the_bulk's_if_all_states_had_one_lifetime": 0.251}}, "density_of_states_at_the_chemical_potential_per_eV_and_atom_of_the_conductor": 0.341, "the_bulk's_density_of_states": 0.327, "work_function_eV": 4.55, "excess_energy_eV_per_atom": 0.672, "excess_energy_per_nominal_surface_J_m2": 1.54}, "RPBE": {"lengths_scaled_by": 1.0202, "ballistic_conductance_along": {"[001]": {"in_quanta_of_2e2_over_h": 3.26, "per_area_of_the_cross_section_per_fOhm_m2": 0.451, "the_bulk's_per_fOhm_m2": 1.13, "over_the_bulk's": 0.399, "quanta_with_the_chemical_potential_shifted_by_eV": {"-0.2": 3.49, "-0.1": 4.09, "+0.1": 2.07, "+0.2": 2.05}, "conductivity_over_the_bulk's_if_all_states_had_one_lifetime": 0.217}}, "density_of_states_at_the_chemical_potential_per_eV_and_atom_of_the_conductor": 0.369, "the_bulk's_density_of_states": 0.335, "work_function_eV": 4.4, "excess_energy_eV_per_atom": 0.529, "excess_energy_per_nominal_surface_J_m2": 1.18}}, "agreement_on_the_conductance_per_area": {"[001]": {"range_across_methods_as_percent_of_their_mean": 10, "it_is": "below the bulk's in every method"}}, "inside_the_wire": {"about": "In r²SCAN. The shares of the conductance along [001] weigh each state by its projections on the atoms' spheres, which favour d orbitals.", "a_bond_joins_atoms_of_the_ideal_cut_within_A": 3.06, "percent_of_the_bulk's_bonds_lost": 31, "mean_change_in_a_bond's_length_percent": -1.0, "widest_distance_across_between_nuclei_A": 7.1, "percent_of_atoms_that_lost_a_bond": 78, "percent_of_the_conductance_on_those": 77}, "structure_in_r²SCAN": {"repeat_A": [[4.7938, 0.0, 0.0]], "currents'_directions": {"[001]": [1.0, 0.0, 0.0]}, "atoms_A": [["Cu", 1.199, 3.86, 7.304], ["Cu", 3.595, 3.86, 7.304], ["Al", 2.397, 5.889, 8.183], ["Al", 0.0, 4.715, 9.347], ["Al", 0.0, 5.944, 6.537], ["Al", 2.397, 3.078, 9.39], ["Al", 2.397, 4.51, 5.185], ["Al", 0.0, 1.744, 7.97], ["Al", 0.0, 2.888, 5.25], ["Al", 2.397, 1.795, 6.353], ["Al", 0.0, 7.352, 9.647], ["Al", 2.397, 6.18, 10.819], ["Cu", 3.607, 7.946, 7.525], ["Cu", 3.583, 4.053, 11.403], ["Cu", 1.187, 7.946, 7.525], ["Cu", 1.211, 4.053, 11.403], ["Al", 2.397, 7.128, 5.577], ["Al", 0.0, 2.108, 10.589]]}, "run_times": ["r²SCAN relaxation of a bulk crystal, in VASP, 2 runs (6 atoms): 89 to 274 s each on 16 vCPUs (AMD EPYC).", "r²SCAN bands of a bulk crystal, in VASP (6 atoms): 454 s on 32 vCPUs (AMD EPYC).", "PBEsol relaxation of a bulk crystal, in VASP, 2 runs (6 atoms): 40 to 126 s each on 16 vCPUs (AMD EPYC).", "PBEsol bands of a bulk crystal, in VASP (6 atoms): 163 s on 32 vCPUs (AMD EPYC).", "RPBE relaxation of a bulk crystal, in VASP, 2 runs (6 atoms): 39 to 134 s each on 16 vCPUs (AMD EPYC).", "RPBE bands of a bulk crystal, in VASP (6 atoms): 176 s on 32 vCPUs (Intel Xeon).", "PBEsol relaxation of a wire, in VASP, 2 runs (18 atoms): 262 to 338 s each on 32 vCPUs (AMD EPYC).", "r²SCAN relaxation of a wire, in VASP (18 atoms): 323 s on 32 vCPUs (AMD EPYC).", "r²SCAN single point of a wire, in VASP, 4 runs (18 atoms): 245 to 369 s each on 32 vCPUs (AMD EPYC, Intel Xeon).", "r²SCAN bands of a wire, in VASP (18 atoms): 833 s on 32 vCPUs (AMD EPYC).", "r²SCAN single point of a bulk crystal, in VASP (6 atoms): 137 s on 16 vCPUs (AMD EPYC).", "PBEsol bands of a wire, in VASP (18 atoms): 417 s on 32 vCPUs (AMD EPYC).", "PBEsol single point of a bulk crystal, in VASP (6 atoms): 90 s on 16 vCPUs (AMD EPYC).", "RPBE bands of a wire, in VASP (18 atoms): 473 s on 32 vCPUs (AMD EPYC).", "RPBE single point of a bulk crystal, in VASP (6 atoms): 90 s on 16 vCPUs (AMD EPYC)."]}